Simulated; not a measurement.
{"formula": "C10H8N2O2", "space_group": "C2/c", "property": "relaxed structure and formation energy", "method": {"name": "r²SCAN+rVV10", "program": "dft", "known_error": "On molecular and organic crystals with hydrogen in our tests, none with a Hubbard U, it put 14 formation energies 0.1 eV per atom below their measured enthalpies, and made volumes 5% too small, on average. Its competing phases and elements may have used any of our builds. Put on one zero, their energies agreed within 0.13 meV per atom in nine of ten, but about one magnetic run in fifty ended in another state."}, "notes": ["The hull is built from a list of measured and predicted phases of these elements, in the same method. Most of those were relaxed by a learned potential and then loosely by DFT, which in a few left the potential's cell as it was.", "The formation energy leaves out zero-point energy, which matters with so much hydrogen.", "The cohesive energy is relative to free atoms, and not to free molecules.", "An organic compound can lie far above the hull and still keep, since its bonds change only over high barriers.", "The groups are judged by their atoms' distances, and leave out bonds to metals.", "A label such as C1 counts that element's sites, in the structure's order.", "The formation energy is relative to graphite, H₂ molecules, O₂ molecules and N₂ molecules.", "Our list of phases has no other structure of this formula, so none was compared.", "In a crystal of molecules, the gap in r²SCAN+rVV10 was typically 35 to 45% narrower than by G₀W₀ in our tests."], "values": {"formation_energy_eV_per_atom": -0.015, "energy_above_hull_meV_per_atom": 383, "cohesive_energy_eV_per_atom": 5.06, "band_gap_eV": 2.9, "gap_is_direct": false, "least_direct_gap_eV": 2.91, "density_g_per_cm3": 1.62, "volume_Å3_per_atom": 8.78, "magnetic_order": "none", "covalent_groups_of_non_metals_per_formula_unit": {"C10H8N2O2": 1}, "dimensions_of_bonding": 0, "is_polar": false, "nearest_neighbours_Å": {"C–H": 1.08, "O–N": 1.29, "C–N": 1.36}, "neighbours": {"C1": "1 N at 1.37 Å and 2 C at 1.39 and 1.46 Å", "C2": "1 H at 1.09 Å, 1 N at 1.36 Å and 1 C at 1.38 Å (N–C–C 121°)", "C3, C4 and C5": "1 H at 1.08 Å and 2 C at 1.38 to 1.39 Å (C–C–C 118 to 121°)", "H1, H2, H3 and H4": "1 C at 1.08 to 1.09 Å", "O": "1 N at 1.29 Å", "N": "1 O at 1.29 Å and 2 C at 1.36 and 1.37 Å"}, "lowest_mixture_of_other_formulas": [{"formula": "C", "share_of_atoms": 0.432}, {"formula": "NH3·H2O", "space_group": "Pbca", "share_of_atoms": 0.318, "formation_energy_eV_per_atom": -0.675}, {"formula": "NH4CH2O2N", "space_group": "Ibam", "share_of_atoms": 0.25, "formation_energy_eV_per_atom": -0.731, "structure_is_from": "the Materials Project"}], "energy_above_that_mixture_meV_per_atom": 383}, "measured": ["Measured at 294 K: a = 12.616 Å, b = 5.336 Å, c = 12.571 Å and β = 104.67° (Kanno et al., Acta Crystallographica C, 1998; COD 2006903). The relaxed volume is 5.7% smaller. In the measured cell, the relaxed fractional coordinates put every atom but H within 0.07 Å of its measured place, and every H within 0.20 Å. A measured place of H is often rough, above all where it was found with X-rays, which hardly see H and put it too near the atom that it is bonded to.", "Measured: volume 9.30 Å³/atom (294 K, diffraction)."], "structure": {"cell": {"a": 12.314, "b": 5.367, "c": 12.236, "beta": 107.22}, "sites": [["C", "8f", 0.0377, 0.0074, 0.2137], ["C", "8f", 0.0954, 0.2089, 0.0684], ["C", "8f", 0.1137, 0.1845, 0.7163], ["C", "8f", 0.1746, 0.0246, 0.0731], ["C", "8f", 0.1845, 0.1765, 0.6469], ["H", "8f", 0.0793, 0.3653, 0.0094], ["H", "8f", 0.115, 0.3387, 0.7739], ["H", "8f", 0.2279, 0.0369, 0.017], ["H", "8f", 0.2468, 0.3208, 0.6508], ["O", "8f", 0.0518, 0.3642, 0.3726], ["N", "8f", 0.0263, 0.1995, 0.1371]], "relaxed_in": "r²SCAN+rVV10", "before_relaxation": {"source": "a measured one from the Crystallography Open Database", "space_group": "C2/c", "cell": {"a": 12.616, "b": 5.336, "c": 12.571, "beta": 104.67}, "sites": [["C", "8f", 0.0379, 0.0123, 0.2139], ["C", "8f", 0.0929, 0.2065, 0.0673], ["C", "8f", 0.1154, 0.1734, 0.7189], ["C", "8f", 0.1716, 0.0274, 0.0735], ["C", "8f", 0.184, 0.166, 0.6488], ["H", "8f", 0.0848, 0.3383, 0.0139], ["H", "8f", 0.1218, 0.3067, 0.7714], ["H", "8f", 0.2193, 0.0404, 0.0249], ["H", "8f", 0.2389, 0.2925, 0.6522], ["O", "8f", 0.0539, 0.3609, 0.373], ["N", "8f", 0.0249, 0.1983, 0.1366]]}}, "notes_on_the_results": {"notes": ["DFT reaches this structure both by itself and after a learned potential has taken the relaxation's first steps. No distortion of lower symmetry was looked for, except any that an order of spins or orbitals brings, so the crystal may be unstable against one.", "Its volume ends 6% smaller than in the measured structure from which it began. The calculation leaves out thermal and zero-point expansion.", "The strongest bonds, judged by their lengths, form separate C₁₀H₈O₂N₂ groups, and the shortest contact between those is H–O at 2.17 Å. Between atoms other than H it is C–O at 3.15 Å.", "No moments survive from a start with parallel spins.", "The band gap is indirect, from Γ to a point near k = (0.25, 0.22, −0.4). The least direct gap lies at a point near k = (0.26, 0.2, −0.36). Here k is in the reciprocal axes of the conventional cell."]}, "run_times": {"relaxation_and_ground_state": ["The learned potential PET-MAD, first guess at the structure, which DFT may not use (44 atoms): 29 s on 4 vCPUs (AMD EPYC).", "r²SCAN+rVV10 single point, 2 runs (44 atoms, 24 k-points, spin-polarised): 12 s each on 16 vCPUs (Intel Xeon).", "r²SCAN+rVV10 relaxation, 4 runs (44 atoms): from 13 s (25 k-points, 8 steps) to 21 s (24 k-points, 12 steps) on 16 vCPUs (Intel Xeon), summing to 63 s.", "r²SCAN+rVV10 single point with band energies, 3 runs (44 atoms, 30 k-points): from 12 s (bands at 30 k-points) to 16 s (bands at 21 k-points) on 16 vCPUs (Intel Xeon), summing to 44 s.", "Together these used 37 vCPU-minutes."]}}